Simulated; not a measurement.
{"reaction": "Al(dmp)3 → Al(dmp)2 + dmp", "what": "Loss of dmp from tris(3-dimethylaminopropyl)aluminium as a radical, in the gas", "ligands": {"dmp": "3-dimethylaminopropyl"}, "about": "Each species is calculated as one uncharged molecule in vacuum, in its lowest form found, whatever its form in a real solid, liquid or vapour. Molecules are chosen to fill series, and some have never been made.", "series": ["Loss of dmp from M(dmp)3 as a radical, in the gas", "Loss of X from AlX3 as a radical, in the gas", "Loss of dmp from Al(dmp)Z2 as a radical, in the gas"], "method": {"program": "The DFT code, in Gaussian basis sets, with all electrons and scalar relativity (X2C).", "structures": "Shapes, conformers and spins were searched with the learned potential OrbMol-v2. The lowest few of each spin were then relaxed in PBE0-D3(BJ), which also gave the harmonic vibrations. That used x2c-TZVPPall on C and H, and the energies' basis on other atoms.", "energies": "Single points on those structures, each with a search for lower electronic states, in x2c-TZVPPall (quadruple zeta from K on) with added diffuse functions, and with no counterpoise correction. Open shells are unrestricted, and so is a singlet where that lowers it. Each species has the spin that is lowest in ωB97M-V, which is the main method. ωB97M(2) is a double hybrid.", "thermal_terms": "An ideal gas at 1 bar, of rigid rotors with PBE0-D3(BJ)'s unscaled harmonic vibrations. The entropy of modes under about 100 cm⁻¹ is damped by Grimme's formula. Only one conformer counts, so entropies and free energies of floppy molecules are rough. All the methods share these terms, and the spin–orbit shift.", "charges_and_bond_orders": "Intrinsic charges and spin populations come from the DFT code's own form of intrinsic atomic orbitals, and bond orders are Wiberg–Mayer indices in similar orbitals.", "spin_orbit_coupling": "Only degenerate radicals' first-order lowering is counted, from their PBE0 orbitals, or for a free atom from the DFT code's built-in PBE atom."}, "check_against_measurements": "This reaction counts as unchecked, as the check had too few cases like it. On 36 measured main-group bond enthalpies (nearly all to H, halogens or alkyls, and none of them to Ga or In), ωB97M-V is off by a mean of 10 kJ/mol (3.1%), and passes the marks that were set beforehand.", "check_of_the_search": "Of 139 random reactions that were searched again, with 2.5 times the effort and other random starts, 0 of 263 species and 2 of 32 saddles came out over 4 kJ/mol lower. The largest fall in a barrier was 41 kJ/mol (13%). The reaction enthalpies moved by a mean of 0.1 kJ/mol (0.04%). That leaves out 1 whose repeat hadn't ended.", "products_less_reactants": {"enthalpy_at_298_K_kJ_per_mol": {"ωB97M-V": 356.5, "PBE0-D3(BJ)": 315.7, "r²SCAN-D4": 300.4, "ωB97M(2)": 342.4}, "agreement": "The 4 values agree on its sign. They span 56 kJ/mol, or 16% of ωB97M-V's.", "its_parts_kJ_per_mol": {"ωB97M-V electronic energy": 369.4, "spin–orbit shift": 0.0, "PBE0-D3(BJ) zero-point energy": -15.3, "heating to 298 K": 2.3}, "PBE0-D3(BJ)_entropy_at_298_K_J_per_mol_K": 228, "ωB97M-V_Gibbs_energy_at_1_bar_kJ_per_mol": {"298 K": 288, "500 K": 240, "700 K": 191}, "D3(BJ)_dispersion's_part_of_PBE0's_value_kJ_per_mol": 32.0}, "the_broken_bond_in_PBE0-D3(BJ)": {"ligand": "dmp", "binds": "by 1 of its 2 possible donor atoms", "distances_Å": {"Al–C": 2.009, "Al–N": 4.764}, "sum_of_those_bonds'_orders": 0.75, "relaxed_force_constant_N_per_m": 185, "ligand's_intrinsic_charge_e": -0.43, "ligand's_Bader_charge_e": -0.78, "electronic_energy_to_part_the_unrelaxed_fragments_kJ_per_mol": 390, "their_relaxation_afterwards_kJ_per_mol": {"the rest": -10, "the ligand": -52}}, "ceilings_on_the_rate": {"method": "A rough ceiling, as no path was searched: the equilibrium constant, times the rate at which the two products would rejoin if every collision of hard spheres 5 Å across did so, and at most kT/h. A barrier to rejoining, a change of spin or the need to line up makes the real rate lower, perhaps by powers of ten. It's the forward rate alone, in the high-pressure limit, so a small molecule at a reactor's pressure can be far slower, and a surface far faster. The rates aren't checked against measurements, and an error of 10 kJ/mol changes one 8-fold at 300 °C. The methods share their entropies, whose error can be tenfold too, and isn't in the spread.", "200 °C": {"log10_of_the_rate_per_s": {"ωB97M-V": -17.5, "PBE0-D3(BJ)": -13.0, "r²SCAN-D4": -11.3, "ωB97M(2)": -15.9}, "spread_across_methods_in_powers_of_ten": 6.2, "in_ωB97M-V": {"set_by": "the products' parting", "ΔH_kJ_per_mol": 356, "log10_of_the_prefactor_of_exp(−ΔH/RT)_per_s": 21.8}}, "300 °C": {"log10_of_the_rate_per_s": {"ωB97M-V": -10.6, "PBE0-D3(BJ)": -6.9, "r²SCAN-D4": -5.5, "ωB97M(2)": -9.3}, "spread_across_methods_in_powers_of_ten": 5.1, "in_ωB97M-V": {"set_by": "the products' parting", "ΔH_kJ_per_mol": 355, "log10_of_the_prefactor_of_exp(−ΔH/RT)_per_s": 21.8}}, "400 °C": {"log10_of_the_rate_per_s": {"ωB97M-V": -5.7, "PBE0-D3(BJ)": -2.5, "r²SCAN-D4": -1.4, "ωB97M(2)": -4.6}, "spread_across_methods_in_powers_of_ten": 4.4, "in_ωB97M-V": {"set_by": "the products' parting", "ΔH_kJ_per_mol": 354, "log10_of_the_prefactor_of_exp(−ΔH/RT)_per_s": 21.8}}}, "species": [{"species": "Al(dmp)3", "name": "tris(3-dimethylaminopropyl)aluminium", "formula": "C15H36AlN3", "spin": "singlet", "starts_relaxed": {"by the learned potential": 40, "by DFT, until clearly higher": 4}, "in_PBE0-D3(BJ)": {"bonds_to_the_centre": [{"ligand": "dmp", "count": 1, "binds": "by 2 of its 2 possible donor atoms", "distances_Å": {"Al–C": 2.018, "Al–N": 2.306}, "sum_of_those_bonds'_orders": 1.02, "ligand's_intrinsic_charge_e": -0.25}, {"ligand": "dmp", "count": 1, "binds": "by 1 of its 2 possible donor atoms", "distances_Å": {"Al–C": 2.009, "Al–N": 4.764}, "sum_of_those_bonds'_orders": 0.75, "relaxed_force_constant_N_per_m": 185, "ligand's_intrinsic_charge_e": -0.43}, {"ligand": "dmp", "count": 1, "binds": "by 2 of its 2 possible donor atoms", "distances_Å": {"Al–C": 2.017, "Al–N": 2.27}, "sum_of_those_bonds'_orders": 1.03, "ligand's_intrinsic_charge_e": -0.23}], "angles_degrees": {"C–Al–C": [113, 117, 130], "C–Al–N": [82, 83, 94], "N–Al–N": [171]}, "centre's_charge_e": {"intrinsic": 0.91, "Bader": 2.35}, "dipole_moment_D": 0.51, "highest_filled_level_eV": -5.89, "orbital_gap_eV": 5.67, "zero_point_energy_kJ_per_mol": 1326.1, "entropy_at_298_K_J_per_mol_K": 666, "strongest_harmonic_infrared_bands_[cm⁻¹,km/mol]": [[2934, 247], [2996, 198], [3005, 186], [3032, 112], [3073, 123]], "atoms_Å": "Al 0.000 0.000 0.000; C -0.061 1.015 1.743; C -1.430 0.940 2.421; C -2.525 0.652 1.410; N -2.178 -0.500 0.571; C -2.192 -1.726 1.360; C -3.131 -0.629 -0.524; H 0.160 2.059 1.482; H 0.715 0.725 2.456; H -1.697 1.858 2.954; H -1.431 0.154 3.181; H -3.498 0.484 1.896; H -2.639 1.506 0.740; H -1.404 -1.707 2.110; H -3.160 -1.857 1.863; H -2.016 -2.579 0.707; H -3.176 0.296 -1.098; H -2.814 -1.433 -1.191; H -4.135 -0.866 -0.146; C -0.513 1.012 -1.658; C -0.871 2.491 -1.529; C -1.718 3.016 -2.680; N -3.069 2.476 -2.673; C -3.911 3.148 -1.714; C -3.670 2.509 -3.984; H 0.266 0.912 -2.426; H -1.373 0.495 -2.096; H -1.395 2.695 -0.588; H 0.038 3.099 -1.470; H -1.243 2.714 -3.618; H -1.747 4.122 -2.679; H -4.073 4.211 -1.968; H -3.468 3.109 -0.719; H -4.887 2.659 -1.665; H -3.783 3.535 -4.379; H -4.663 2.055 -3.949; H -3.060 1.939 -4.687; C 0.494 -1.922 -0.360; C 1.957 -2.061 -0.797; C 2.525 -0.729 -1.257; N 2.230 0.324 -0.278; C 2.604 1.630 -0.797; C 2.942 0.080 0.971; H -0.165 -2.247 -1.175; H 0.293 -2.609 0.465; H 2.094 -2.782 -1.610; H 2.566 -2.440 0.028; H 2.049 -0.431 -2.195; H 3.609 -0.783 -1.436; H 3.689 1.703 -0.956; H 2.302 2.404 -0.091; H 2.098 1.808 -1.744; H 2.793 0.922 1.643; H 4.019 -0.045 0.791; H 2.560 -0.815 1.458"}}, {"species": "Al(dmp)2", "name": "bis(3-dimethylaminopropyl)aluminium", "formula": "C10H24AlN2", "spin": "doublet", "⟨S²⟩_in_ωB97M-V": 0.751, "starts_relaxed": {"by the learned potential": 32, "by DFT, until clearly higher": 3}, "in_PBE0-D3(BJ)": {"bonds_to_the_centre": [{"ligand": "dmp", "count": 1, "binds": "by 2 of its 2 possible donor atoms", "distances_Å": {"Al–C": 2.022, "Al–N": 2.257}, "sum_of_those_bonds'_orders": 1.07, "ligand's_intrinsic_charge_e": -0.24}, {"ligand": "dmp", "count": 1, "binds": "by 2 of its 2 possible donor atoms", "distances_Å": {"Al–C": 2.022, "Al–N": 2.234}, "sum_of_those_bonds'_orders": 1.08, "ligand's_intrinsic_charge_e": -0.23}], "angles_degrees": {"C–Al–C": [116], "C–Al–N": [84, 85, 97, 98], "N–Al–N": [177]}, "centre's_charge_e": {"intrinsic": 0.47, "Bader": 1.66}, "centre's_intrinsic_spin_population": 0.85, "dipole_moment_D": 0.21, "highest_filled_level_eV": -3.18, "orbital_gap_eV": 2.84, "zero_point_energy_kJ_per_mol": 884.2, "entropy_at_298_K_J_per_mol_K": 525, "strongest_harmonic_infrared_bands_[cm⁻¹,km/mol]": [[323, 82], [1491, 74], [3001, 306], [3010, 160], [3033, 162]], "atoms_Å": "Al 0.000 0.000 0.000; C 0.422 0.051 1.977; C 0.222 1.473 2.499; C -0.923 2.141 1.759; N -0.685 2.128 0.309; C 0.335 3.103 -0.062; C -1.915 2.416 -0.418; H -0.243 -0.630 2.519; H 1.442 -0.291 2.191; H 1.134 2.062 2.365; H 0.003 1.514 3.572; H -1.838 1.567 1.933; H -1.104 3.170 2.101; H 0.022 4.120 0.210; H 0.504 3.060 -1.137; H 1.276 2.879 0.435; H -1.724 2.375 -1.491; H -2.660 1.657 -0.180; H -2.304 3.412 -0.163; C 1.547 0.384 -1.244; C 2.125 -0.925 -1.778; C 1.952 -2.037 -0.757; N 0.550 -2.140 -0.331; C 0.421 -2.978 0.852; C -0.289 -2.678 -1.398; H 1.309 1.055 -2.073; H 2.314 0.902 -0.651; H 1.627 -1.209 -2.709; H 3.191 -0.858 -2.025; H 2.537 -1.799 0.136; H 2.304 -3.008 -1.136; H -0.613 -2.957 1.198; H 0.701 -4.017 0.636; H 1.059 -2.595 1.646; H -1.318 -2.735 -1.045; H 0.055 -3.677 -1.699; H -0.276 -2.015 -2.261"}}, {"species": "dmp", "name": "3-dimethylaminopropyl radical", "formula": "C5H12N", "smiles": "[CH2]CCN(C)C", "spin": "doublet", "⟨S²⟩_in_ωB97M-V": 0.753}], "run_times": ["search over shapes, conformers and spins, with the learned potential OrbMol-v2, 3 runs (18 to 55 atoms): 28 to 1,032 s each on 4 vCPUs (AMD EPYC).", "PBE0-D3(BJ) relaxations and vibrations, in the DFT code (55 atoms): 958 s on 32 vCPUs (Intel Xeon).", "single points in four functionals, with PBE0's charges and bond orders, in the DFT code (55 atoms): 372 s on 32 vCPUs (Intel Xeon).", "PBE0-D3(BJ) relaxations and vibrations, in the DFT code (37 atoms): 640 s on 16 vCPUs (AMD EPYC).", "single points in four functionals, with PBE0's charges and bond orders, in the DFT code (37 atoms): 165 s on 16 vCPUs (AMD EPYC).", "PBE0-D3(BJ) relaxations and vibrations, in the DFT code (18 atoms): 72 s on 8 vCPUs (AMD EPYC).", "single points in four functionals, with PBE0's charges and bond orders, in the DFT code (18 atoms): 45 s on 8 vCPUs (AMD EPYC).", "PBE0-D3(BJ) single points of the two unrelaxed fragments, in the DFT code (37 atoms): 23 s on 16 vCPUs (Intel Xeon)."]}